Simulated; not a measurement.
{"formula": "GdTaO4", "space_group": "C2/c", "property": "lattice thermal conductivity", "of": {"temperature_K": 300}, "method": {"name": "the phonons' Boltzmann equation with three-phonon, four-phonon and isotope scattering but none by spins, and wave-like tunnelling between branches, on forces from r²SCAN", "program": "The DFT code, phono3py 4.13 and FourPhonon 1.3, with our own scripts for the force constants", "known_error": "In our test of r²SCAN near 300 K on 44 crystals that are bonded in three dimensions, it lay typically 13% above single crystals' measured values and 50% above polycrystals', and one in ten was off by a factor of 2. None of those was a metal or a magnet, or held hydrogen."}, "notes": ["The crystal is taken as perfectly ordered, and any mixing of its elements on one kind of site, as in a solid solution, would usually lower the conductivity, and greatly if their masses differ widely.", "The conductivity is a mean over directions, for the perfect lattice as it is at 0 K, whether or not that survives to this temperature.", "The force constants were fitted to the forces in 118 randomly displaced supercells, with Born charges found by perturbation theory with PBEsol, on the crystal as relaxed in that.", "The forces are those of its antiferromagnetic order at 0 K. Heat that the spins carry is left out, and so is their scattering of phonons. In our test at 300 K, MnF₂, MnO and MnTe, and NiO and Fe₂O₃ with a U, came out at 0.7 to 1.4 times their measured conductivities, but Cr₂O₃ at 3.4 times.", "The strongest bonds set the cubic forces' share, which says little of a loosely held atom.", "The carriers' medians are weighted by the heat that each mode carries, and that of the free path needn't be the product of the other two. These medians follow whichever modes still carry the heat, so more scattering can raise them.", "Branches are counted from the lowest at each wavevector.", "The phonons' mesh has 770 wavevectors, and a listed mode's share of the heat is that of all its equivalent wavevectors together. The modes nearest Γ also stand for the longer waves that the mesh misses, so their shares, and those of the lowest frequencies, depend on the mesh.", "Tunnelling between branches is in the conductivity, and is left out of the shares of the heat and of the medians. Tunnelling isn't calculated again for any figure in grains, with one isotope or without four-phonon scattering.", "The grains' walls are taken to scatter every phonon.", "The heat capacity and the diffusivity too are the vibrations' alone.", "Wavevectors q are in the reciprocal axes of the conventional cell.", "The values leave out spin–orbit coupling.", "The remaining notes are on the crystal's structure and ground state.", "In a wide-gap oxide of Ti, V, Nb, Ta, Mo or W, the gap in r²SCAN is typically 0 to 15% below the measured edge of absorption, by our tests.", "r²SCAN can choose the wrong magnetic order, or give one to a crystal that really has none."], "structure": {"cell": {"a": 7.052, "b": 11.092, "c": 5.087, "beta": 130.34}, "sites": [["Gd", "4e", 0, 0.1317, 0.25], ["Ta", "4e", 0, 0.6006, 0.25], ["O", "8f", 0.1547, 0.2917, 0.6607], ["O", "8f", 0.2394, 0.4685, 0.2075]], "relaxed_in": "r²SCAN", "starting_structure": "a calculated one from the Materials Project"}, "values": {"conductivity_W_per_m_K": 5.5, "conductivity_by_axis_W_per_m_K": {"a": 6.2, "b": 4.3, "c": 6.3}, "principal_conductivities_W_per_m_K": [4.3, 5.8, 6.3], "isotopically_pure_conductivity_W_per_m_K": 5.5, "conductivity_in_100_nm_grains_W_per_m_K": 3.9, "lattice_thermal_diffusivity_mm2_per_s": 2.2, "isochoric_heat_capacity_MJ_per_m3_K": 2.52, "heat_carriers": {"median_free_path_nm": 25, "median_speed_km_per_s": 2.7, "median_lifetime_ps": 8.0, "percent_of_heat_capacity_that_carries_half_the_heat": 1.1}, "frequency_below_which_heat_is_carried_cm-1": {"50%": 64, "90%": 282}, "percent_of_heat_by_frequency_cm-1": {"0 to 50": 36, "50 to 100": 32, "100 to 150": 14, "150 to 200": 5, "200 to 250": 2, "250 to 300": 2, "300 to 350": 2, "350 to 400": 2, "400 to 450": 1, "over 450": 4}, "percent_of_heat_by_branch": {"1": 18, "2": 27, "3": 24, "4": 2, "5": 3, "6": 4, "7 to 36": 23}, "modes_that_carry_the_most_heat": [{"branch": 3, "at": "q = (0, 0, 1/11)", "equivalent_wavevectors": 2, "frequency_cm-1": 44, "speed_km_per_s": 5.5, "lifetime_ps": 35, "percent_of_heat": 3.0}, {"branch": 3, "at": "q = (0, 1/5, 0)", "equivalent_wavevectors": 2, "frequency_cm-1": 31, "speed_km_per_s": 5.0, "lifetime_ps": 53, "percent_of_heat": 2.8}, {"branch": 3, "at": "q = (1/7, 0, 0)", "equivalent_wavevectors": 2, "frequency_cm-1": 51, "speed_km_per_s": 5.5, "lifetime_ps": 32, "percent_of_heat": 2.6}, {"branch": 2, "at": "q = (1/7, 0, −1/11)", "equivalent_wavevectors": 2, "frequency_cm-1": 24, "speed_km_per_s": 3.3, "lifetime_ps": 91, "percent_of_heat": 2.5}, {"branch": 1, "at": "q = (1/7, 1/5, −1/11)", "equivalent_wavevectors": 4, "frequency_cm-1": 27, "speed_km_per_s": 2.9, "lifetime_ps": 58, "percent_of_heat": 2.0}, {"branch": 2, "at": "q = (0, 0, 1/11)", "equivalent_wavevectors": 2, "frequency_cm-1": 22, "speed_km_per_s": 3.0, "lifetime_ps": 74, "percent_of_heat": 1.9}, {"branch": 3, "at": "q = (0, 1/5, 1/11)", "equivalent_wavevectors": 4, "frequency_cm-1": 53, "speed_km_per_s": 5.1, "lifetime_ps": 16, "percent_of_heat": 1.8}, {"branch": 3, "at": "q = (1/7, 1/5, 0)", "equivalent_wavevectors": 4, "frequency_cm-1": 56, "speed_km_per_s": 5.1, "lifetime_ps": 16, "percent_of_heat": 1.8}], "heat_capacity_weighted_anharmonic_linewidth_percent_of_frequency": 2.2, "cubic_forces_at_classical_thermal_displacements_percent_of_harmonic": 14, "four_phonon_percent_of_heat_carrying_phonons_scattering": 6, "tunnelling_percent_of_conductivity": 7}, "ground_state": {"method": "r²SCAN", "program": "dft", "energy_above_hull_meV_per_atom": 0, "magnetic_order": "antiferromagnetic"}, "notes_on_the_results": {"notes": ["The direction of the lowest principal value lies along b.", "The conductivity would be 6% higher without four-phonon scattering, and unchanged in the relaxation-time approximation.", "Our own correction for the longest sound waves, which phono3py's mesh samples poorly, gives 13% of the conductivity.", "A separate calculation of its harmonic spectrum, by frozen waves, found no imaginary mode at its own wavevectors."]}, "run_times": {"this_property": ["Drawing of randomly displaced supercells: 1 s on 4 vCPUs (AMD EPYC).", "r²SCAN single point, 96 runs (spin-polarised): from 19 s (36 atoms, 12 k-points) to 4.5 min (60 atoms, 6 k-points) on 16 vCPUs, summing to 86 min.", "r²SCAN single point, 26 runs (spin-polarised): from 37 s to 2.0 min (both of those: 36 atoms, 2×2×2 k-mesh) on 4 vCPUs (AMD EPYC), summing to 26 min.", "PBEsol single point (12 atoms, 60 k-points, spin-polarised): 18 s on 4 vCPUs (AMD EPYC).", "PBEsol single point (12 atoms, 288 k-points, spin-polarised): 13 s on 16 vCPUs (AMD EPYC).", "PBEsol relaxation (12 atoms, 60 k-points, spin-polarised, 9 steps): 2.2 min on 4 vCPUs (AMD EPYC).", "PBEsol single point with band energies, 2 runs (12 atoms, 288 k-points, spin-polarised): 16 s (bands at 25 k-points) and 17 s (bands at 111 k-points) on 16 vCPUs (AMD EPYC).", "PBEsol DFPT permittivity and Born charges with their ground state (12 atoms, 60 k-points, 72-point k-mesh for the field's response in a reduced basis, spin-polarised): 65 s on 16 vCPUs (AMD EPYC).", "phono3py and FourPhonon, phonon Boltzmann transport with three-phonon scattering and randomly sampled four-phonon processes, after a fit of force constants to given forces (12 atoms, 770 three-phonon q-points): 6.9 min on 16 vCPUs (Intel Xeon).", "Together these used 27 vCPU-hours."]}}